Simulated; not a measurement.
{"material": "amorphous Ge₄₀Sb₁₃Se₂₄S₂₃", "family": "selector and phase-change alloys", "design": {"base": "Ge", "second": "Sb", "second_percent": 13, "third": "S", "third_percent": 23, "fourth": "Se", "fourth_percent": 24}, "nominal_atomic_percent": {"Ge": 40.0, "S": 23.0, "Sb": 13.0, "Se": 24.0}, "method": "One cell of this glass, which learned potentials quenched from the melt and DFT then relaxed. One cell's values scatter about the glass's. The melts were cooled under a load, which was chosen to bring six trial glasses near their measured densities. So fast a quench leaves more disorder than a real glass has, and the composition may really crystallise or unmix. VASP then calculated the cells in r²SCAN+rVV10 at one k-point, without spin. A cell counts as relaxed if no force is over 0.15 eV/Å. A learned potential proposes how the ions follow a strain or a field, and directions in which it slides are pinned. That can leave one cell's modulus a fifth too high. The moduli are Voigt's averages, an upper bound. Neighbours are counted within 0.4 Å of the sum of their covalent radii but not across four-membered rings, and their means are over the atoms. The mean bond length averages each kind of bond's median. The formation energy is from the elements' crystals and molecules, whose runs had their own cutoff and k-meshes, with no correction. The electrons' responses are plain r²SCAN's. The spectrum is of independent electrons on a finer mesh, with the empty bands raised by HSE06's shift. Tauc's line is fitted where α is 100,000 to 400,000 per cm. The index is at 1550 nm, from that spectrum alone. The index leaves out the defects' absorption, below the Tauc gap or under 0.25 eV in r²SCAN. A nearly gapless cell's index can be a fifth from the others'.", "check_against_measurements": {"summary": "Against measurements on chalcogenide films and glasses, this method's mean error, and its root-mean-square error in a change, were: density 3% low and 4% (32 cases, and 1 with no value); Young's modulus 14% low and 20% (32 cases); index 7% high and 11% (18 cases); dielectric constant κ 4% high and 24% (8 cases, and 2 with no value); Tauc gap 22% low and 29% (27 cases). Over amorphous materials of all sorts, they were 1% high and 2% for 50 bond lengths, and 1% high and 13% for 53 coordination numbers. Between like materials the Tauc gap did no better than predicting no change. There were too few cases to judge dielectric constant κ. No formation energy or thermal conductivity was compared.", "properties": {"density": {"bar": "met", "least_change_taken_as_resolved": "10%"}, "Young's modulus": {"bar": "missed, with an error in a change of 20%, against a bar of 13% and 44% for predicting no change", "least_change_taken_as_resolved": "22%"}, "refractive index": {"bar": "missed, with an error in a change of 11%, against a bar of 3.5% and 22% for predicting no change", "least_change_taken_as_resolved": "13%"}, "mean bond length": {"bar": "missed, with an error in a change of 2.7% among films, against a bar of 2% and 22% for predicting no change", "least_change_taken_as_resolved": "4%"}, "mean coordination number": {"bar": "missed, with an error in a change of 13% (15% among films), against a bar of 10% and 69% for predicting no change", "least_change_taken_as_resolved": "17%"}}, "failed": {"Tauc gap, between like materials": "an error in a change of 29%, against a bar of 9% and 24% for predicting no change"}}, "atoms_in_the_cell": {"Ge": 40, "S": 23, "Sb": 12, "Se": 24}, "density_g_per_cm3": 4.566, "youngs_modulus_gpa": 35.713, "mean_coordination": 2.949, "mean_bond_length_angstrom": 2.476, "formation_energy_ev_per_atom": -0.115, "bulk_modulus_gpa": 25.565, "shear_modulus_gpa": 14.092, "failures": [], "structure_from_the_learned_potential": {"cubic_cell_side_angstrom": 13.676, "positions_angstrom": {"Ge": [[5.057, 12.682, 5.936], [5.098, 9.863, 3.747], [11.181, 1.784, 1.949], [3.35, 1.888, 0.438], [8.675, 4.559, 2.388], [7.568, 11.382, 7.571], [7.996, 7.992, 3.705], [4.406, 7.067, 7.134], [7.421, 1.842, 4.528], [11.84, 11.742, 1.947], [13.595, 5.841, 10.611], [4.914, 3.189, 7.142], [11.045, 5.268, 2.089], [11.482, 13.604, 3.666], [5.385, 3.976, 9.883], [7.794, 5.744, 7.685], [2.794, 9.077, 4.341], [3.034, 8.613, 10.944], [12.829, 1.101, 0.063], [0.694, 2.654, 2.999], [11.188, 9.868, 5.681], [3.978, 4.685, 3.879], [6.398, 8.718, 10.114], [0.223, 12.738, 0.962], [12.512, 0.823, 11.142], [0.629, 8.656, 6.138], [3.709, 13.374, 10.387], [6.618, 3.719, 12.111], [10.292, 13.606, 5.915], [1.392, 1.985, 8.473], [2.48, 3.62, 7.008], [13.508, 0.634, 7.043], [8.786, 2.293, 1.339], [7.907, 1.752, 12.746], [9.822, 12.728, 11.997], [11.349, 7.36, 3.345], [10.807, 9.389, 1.944], [1.123, 2.555, 13.267], [12.722, 5.618, 0.282], [1.935, 2.907, 10.855]], "S": [[8.12, 0.402, 6.076], [7.424, 0.951, 2.509], [5.579, 9.112, 1.633], [5.677, 12.031, 3.767], [3.92, 5.654, 13.014], [1.141, 9.164, 9.763], [9.661, 7.071, 4.862], [6.432, 8.237, 12.277], [11.866, 3.566, 3.32], [5.997, 6.595, 9.095], [3.646, 13.393, 0.017], [13.395, 10.768, 5.492], [5.318, 5.18, 5.928], [12.939, 4.742, 8.718], [12.311, 4.567, 12.01], [4.017, 1.973, 11.043], [9.723, 1.292, 11.493], [2.963, 1.588, 2.688], [3.038, 0.392, 8.203], [1.781, 9.883, 2.426], [11.714, 12.27, 10.976], [9.798, 8.664, 0.061], [6.693, 13.593, 12.981]], "Sb": [[2.645, 12.76, 2.231], [12.804, 8.375, 10.937], [0.544, 11.231, 12.442], [13.377, 8.193, 0.115], [2.717, 5.488, 10.685], [7.368, 11.913, 11.265], [5.105, 3.977, 0.621], [7.567, 9.92, 0.237], [2.624, 8.242, 0.745], [1.213, 11.96, 7.415], [9.776, 4.09, 10.322], [11.422, 6.052, 7.302]], "Se": [[12.049, 8.536, 7.683], [7.708, 3.42, 8.735], [13.651, 0.568, 4.541], [8.389, 9.636, 9.284], [3.025, 10.424, 12.76], [1.142, 13.225, 10.872], [5.095, 1.67, 5.149], [9.93, 12.681, 0.739], [2.278, 5.868, 7.85], [9.732, 6.526, 9.306], [7.214, 13.297, 9.144], [2.698, 12.151, 5.314], [10.261, 11.619, 7.281], [6.501, 8.658, 5.362], [8.51, 5.171, 12.317], [8.76, 10.167, 3.015], [13.4, 7.063, 4.419], [4.488, 9.858, 9.337], [11.323, 1.436, 7.444], [3.314, 6.917, 3.186], [7.16, 6.394, 2.099], [1.104, 4.577, 0.959], [1.587, 4.215, 4.85], [8.568, 3.867, 4.73]]}}, "structure_relaxed_by_dft": {"cubic_cell_side_angstrom": 13.654, "positions_angstrom": {"Ge": [[5.093, 12.687, 5.912], [5.074, 9.893, 3.69], [11.215, 1.849, 1.959], [3.359, 1.894, 0.532], [8.717, 4.608, 2.423], [7.503, 11.354, 7.534], [8.019, 7.988, 3.767], [4.377, 7.124, 7.112], [7.38, 1.901, 4.508], [11.824, 11.762, 1.974], [13.625, 5.81, 10.589], [4.844, 3.145, 7.254], [11.095, 5.289, 2.179], [11.491, 13.647, 3.674], [5.282, 3.795, 9.852], [7.776, 5.892, 7.618], [2.818, 8.936, 4.338], [2.989, 8.637, 10.977], [12.792, 1.132, 0.019], [0.813, 2.453, 3.003], [11.291, 9.796, 5.589], [4.229, 4.664, 3.912], [6.339, 8.721, 10.066], [0.199, 12.733, 0.917], [12.411, 0.855, 11.076], [0.739, 8.688, 6.25], [3.65, 13.295, 10.318], [6.61, 3.631, 12.022], [10.236, 13.587, 5.877], [1.333, 2.038, 8.455], [2.439, 3.696, 7.023], [13.449, 0.557, 7.143], [8.816, 2.386, 1.347], [7.956, 1.76, 12.754], [9.777, 12.679, 11.987], [11.429, 7.399, 3.456], [10.807, 9.403, 1.999], [1.153, 2.573, 13.291], [12.676, 5.591, 0.297], [1.946, 2.922, 10.835]], "S": [[8.064, 0.4, 6.015], [7.306, 1.116, 2.444], [5.563, 9.059, 1.619], [5.761, 12.027, 3.74], [3.819, 5.66, 13.001], [1.065, 9.224, 9.826], [9.68, 7.019, 4.919], [6.341, 8.257, 12.247], [11.963, 3.561, 3.362], [5.948, 6.671, 9.076], [3.636, 13.461, 13.447], [13.428, 10.762, 5.453], [5.363, 5.16, 6.107], [12.917, 4.652, 8.733], [12.248, 4.577, 11.999], [4.014, 1.94, 10.978], [9.703, 1.263, 11.426], [3.061, 1.266, 2.722], [3.004, 0.426, 8.137], [1.491, 9.673, 2.576], [11.669, 12.244, 10.924], [9.77, 8.644, 0.13], [6.729, 13.587, 12.999]], "Sb": [[2.707, 12.497, 1.91], [12.649, 8.302, 10.826], [0.469, 11.221, 12.395], [13.139, 8.215, 0.034], [2.851, 5.514, 10.622], [7.299, 11.924, 11.228], [5.121, 3.998, 0.563], [7.505, 9.899, 0.229], [2.362, 8.239, 0.772], [1.307, 11.903, 7.404], [9.755, 4.122, 10.232], [11.471, 6.021, 7.269]], "Se": [[12.07, 8.522, 7.683], [7.778, 3.531, 8.546], [0.002, 0.539, 4.633], [8.347, 9.656, 9.267], [2.961, 10.452, 12.94], [1.097, 13.21, 10.781], [5.077, 1.729, 5.177], [9.874, 12.636, 0.759], [2.17, 5.975, 7.718], [9.814, 6.566, 9.299], [7.275, 13.326, 9.097], [2.766, 12.076, 5.27], [10.198, 11.53, 7.133], [6.431, 8.635, 5.353], [8.423, 5.202, 12.216], [8.769, 10.168, 3.11], [13.436, 6.954, 4.597], [4.387, 9.857, 9.306], [11.254, 1.323, 7.537], [3.404, 6.823, 3.144], [7.195, 6.415, 2.114], [1.098, 4.591, 0.979], [1.786, 4.082, 4.729], [8.574, 3.899, 4.753]]}}, "run_times": ["melt and quench on a learned NEP in LAMMPS, and an anneal on PET-MAD-S 1.6, 6 runs (95 to 101 atoms): 1,020 to 1,304 s each on 4 vCPUs (AMD EPYC).", "r²SCAN+rVV10 relaxation in VASP, 6 runs (95 to 101 atoms): 513 to 1,208 s each on 16 vCPUs (AMD EPYC, Intel Xeon).", "r²SCAN response to a field in VASP, 4 runs (95 to 101 atoms): 1,615 to 3,167 s each on 16 vCPUs (AMD EPYC, Intel Xeon).", "r²SCAN+rVV10 force constants in VASP, 4 runs (95 to 101 atoms): 500 to 714 s each on 16 vCPUs (AMD EPYC, Intel Xeon).", "r²SCAN+rVV10 elastic constants in VASP, 6 runs (95 to 101 atoms): 647 to 1,657 s each on 16 vCPUs (AMD EPYC, Intel Xeon).", "HSE06 levels in VASP, 4 runs (95 to 101 atoms): 109 to 206 s each on 16 vCPUs (AMD EPYC, Intel Xeon).", "r²SCAN optical spectrum in VASP, 4 runs (95 to 101 atoms): 480 to 789 s each on 16 vCPUs (AMD EPYC)."]}